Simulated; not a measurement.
{"property": "adsorption energy", "adsorbate": "H2", "adsorbate_name": "hydrogen", "adsorbate_formula": "H2", "surface": "bare Pd(111)", "series": ["Adsorption of light diatomic gases on bare Pd(111), changing the molecule", "Adsorption of H2 on the close-packed faces of bare metals, changing the metal"], "definition": "The energy of the slab with one adsorbate, less those of the relaxed clean slab and the free adsorbate, so that a negative one means binding. It has no zero-point, thermal or spin–orbit term.", "method": "Plane-wave PAW DFT, with a dipole correction and Gaussian smearing of 0.2 eV, extrapolated to none. r²SCAN+rVV10 relaxed the slabs at a cutoff of 570 eV with a shifted 2×2 mesh, and their energies are single points with a shifted 3×3 mesh. rev-vdW-DF2, vdW-DF2 and RPBE each relaxed the lowest structure and its references again, with no search of its own (so a looser form may be lower in it) and with the slab scaled to its own lattice, at 510 eV (570 for vdW-DF2). The free adsorbate is in a box, at Γ with 0.01 eV of smearing. The DFT code's cutoffs are the middle of a smooth edge, and its single points have its search for lower electronic states. The slab's runs have no spin, though r²SCAN+rVV10 would lower the clean one's free energy at this smearing by 0.43 eV by making it magnetic, which is probably an artefact.", "slab": "The slab was cut from the bulk crystal, with 4 atomic layers. The lowest 2 are held at the bulk's places. Its cell has 64 Pd, and one adsorbate on one side, which is 0.95 per nm².", "search": "The learned potential PET-MAD with D3 and another learned potential proposed poses from 208 starts and 24 further moves. DFT took a few steps in 8 trials, and went on to relax 4. The search was for the whole molecule, and didn't look for its reactions, whose products may lie much lower. Starts were put in contact, so a barrier may lie between the gas and a structure here.", "known_errors": "Against 16 measured energies of NH₃ and small organic molecules on Cu, Ag, Au and Pt, r²SCAN+rVV10 failed our check. It missed them by 0.22 eV on average (31% of their mean), always binding too strongly, and changes between like cases by 0.22 eV (42%). The other methods' errors in the energies were 11% in rev-vdW-DF2, 34% in vdW-DF2 and 55% in RPBE (4 cases). Against the RPA on its own structures, on Cu, Ru, Mo and TiN, r²SCAN+rVV10 bound molecules more strongly by 0.42 eV on average (44%, in 38 cases), and atoms and radicals by 0.45 eV (12%, in 17). rev-vdW-DF2 did so by 21% and 13%. In 70 random cases, two searches that were at least as thorough as this one differed by over 0.05 eV in five (by up to 1.2 eV, or about 50%), and in a sixth only one of them found a minimum with the molecule whole. So a lower structure is missed in a few per cent or more. In 25 cases, 1.3 to 2 times the area moved the energy by 0.02 eV on average (1%), and 0.19 at most. On ten metallic faces two more held layers moved CO's and O's energies by 0.06 eV on average (2%), and by 0.13 at most.", "adsorption_energy_eV": {"r²SCAN+rVV10": -0.38, "rev-vdW-DF2": -0.25, "vdW-DF2": -0.07, "RPBE": -0.02}, "agreement": "The 4 functionals agree on the sign. They span 0.36 eV, or 95% of r²SCAN+rVV10's value.", "lower_product_from_another_start": {"about": "So in r²SCAN+rVV10 the whole adsorbate is at best metastable. The barrier to this wasn't calculated and may be high, and other products may lie lower.", "binding": "It is split into 2 × H (bonded to the surface's Pd). Within the adsorbate 1 H–H bond opened.", "energy_from_the_same_zero_eV": {"r²SCAN+rVV10": -1.38, "rev-vdW-DF2": -1.14, "vdW-DF2": -0.54, "RPBE": -0.87}}, "in_r²SCAN+rVV10": {"geometry": {"about": "A bond here is a distance within 0.4 Å of the sum of two covalent radii, or 0.3 Å with H.", "binding": "2 of its H are each bonded to 1 Pd of the surface.", "bonds_to_the_surface": {"adsorbate H to surface Pd": {"ang": [1.72, 1.72], "bond_index_ICOBI": [0.2, 0.2]}}, "height_of_its_lowest_H_over_the_outermost_Pd_ang": 1.75, "its_most_changed_bonds_free_and_adsorbed_ang": {"H–H": [[0.741, 0.859]]}, "largest_move_in_the_slab_but_for_H_ang": {"Pd": 0.09}, "shortest_distance_to_its_periodic_images_ang": 10.23}, "parts_of_the_energy_eV": {"straining_the_slab": 0.03, "straining_the_adsorbate": 0.2, "joining_the_two_in_those_shapes": -0.61}, "rVV10's_term_within_the_whole_eV": -0.08, "bader_charges_e": {"net_on_the_adsorbate's_atoms": 0.04, "at_its_closest_bonds_before_and_after": {"adsorbate H": [0.0, 0.02], "surface Pd": [-0.03, 0.03]}}, "dipole_of_the_free_adsorbate_debye": 0.0, "work_function_clean_and_covered_eV": [5.33, 5.13], "d_band_centre_of_the_clean_site_from_the_fermi_level_eV": {"Pd": -1.82}, "vibrations": {"about": "Harmonic and unscaled. The slab is fixed. Modes against the surface are rough, and those under 100 cm⁻¹ aren't listed.", "free_per_cm": [4434], "adsorbed_per_cm": [2856, 1473, 774, 234, 196], "change_of_zero_point_energy_on_adsorption_eV": 0.07}, "structure": {"about": "In Å, from the slab's nearest atom, with z along the outward normal.", "cell_ang": [[11.004, 0.0, 0.0], [-5.502, 9.529, 0.0], [0.0, 0.0, 24.0]], "adsorbate": ["H -0.37 0.16 1.68", "H 0.42 -0.20 1.66"], "nearest_atoms_of_the_slab": ["Pd 0.00 0.00 0.00", "Pd 2.78 0.00 -0.09", "Pd 1.39 -2.41 -0.09", "Pd -2.77 0.00 -0.09", "Pd -1.39 2.40 -0.09", "Pd -1.38 -2.41 -0.10", "Pd 1.40 2.40 -0.10", "Pd -1.36 0.79 -2.32", "Pd 1.36 0.79 -2.33", "Pd 0.00 -1.58 -2.33"]}}, "as_the_other_functionals_relaxed_it": {"rev-vdW-DF2": {"lattice_longer_by_percent": 0.6, "bond_from_its_H_to_Pd_ang": 1.77}, "vdW-DF2": {"lattice_longer_by_percent": 5.1, "binding": "No atom of it is within bonding distance of the surface, and it has no ordinary hydrogen bond.", "distance_from_its_H_to_Pd_ang": 2.73}, "RPBE": {"lattice_longer_by_percent": 2.3, "bond_from_its_H_to_Pd_ang": 1.78}}, "orbital_levels_from_the_vacuum_eV": {"about": "An empty level within 1.2 eV of the vacuum is left out.", "r²SCAN+rVV10": {"free_adsorbate": {"highest_filled": -10.78}}}, "runs_below": "They are those on the slab with its adsorbate, and any that ran out of memory. The references' had like inputs, and are left out with their warnings. The first steps were stopped after six on purpose, which the DFT code can call a failure.", "run_times": ["relaxations with a learned potential, and not DFT (66 atoms): 12 s on one shared H100.", "search for poses with the learned potential PET-MAD-S 1.6.0 and D3 (66 atoms): 411 s on 16 vCPUs (AMD EPYC).", "r²SCAN+rVV10 first steps from several poses in the DFT code, 3 runs (66 atoms): 79 to 948 s each on 8 vCPUs (AMD EPYC, Intel Xeon).", "r²SCAN+rVV10 relaxation, 4 runs (66 atoms): 68 to 434 s each on 8 vCPUs (AMD EPYC, Intel Xeon).", "r²SCAN+rVV10 forces at displaced structures, for vibrations, in the DFT code (66 atoms): 1,817 s on 8 vCPUs (Intel Xeon).", "r²SCAN+rVV10 single point, 2 runs (66 atoms): 318 to 905 s each on 8 vCPUs (Intel Xeon).", "rev-vdW-DF2 relaxation, 2 runs (66 atoms): 76 s each on 8 vCPUs (AMD EPYC).", "rev-vdW-DF2 single point, 2 runs (66 atoms): 87 to 88 s each on 8 vCPUs (AMD EPYC).", "vdW-DF2 relaxation, 2 runs (66 atoms): 183 to 1,327 s each on 8 vCPUs (AMD EPYC, Intel Xeon).", "vdW-DF2 single point, 2 runs (66 atoms): 106 to 107 s each on 8 vCPUs (AMD EPYC).", "RPBE relaxation, 2 runs (66 atoms): 75 to 124 s each on 8 vCPUs (AMD EPYC).", "RPBE single point, 2 runs (66 atoms): 70 to 256 s each on 8 vCPUs (AMD EPYC, Intel Xeon)."]}